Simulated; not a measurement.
{"formula": "BaYAgTe2Se", "space_group": "Cmcm", "property": "band gap under pressure", "method": {"name": "r²SCAN+rVV10, from cells of slightly less and more volume with the shape and atoms relaxed, at 0 K", "program": "dft", "known_error": "In our tests of r²SCAN on nine mostly stiff crystals without moments, the gap's dE/d ln V was on average 1.0 eV from the measured one and its dE/dP 7 meV per GPa, though a soft crystal's error per GPa can be many times that."}, "notes": ["The slopes leave out spin–orbit coupling, which can change them.", "The remaining notes are on the crystal's structure and ground state.", "r²SCAN+rVV10 puts Cu's and Ag's filled d levels too high, so such a compound's gap is typically 0.6 to 1.1 eV too narrow, and can close.", "With spin–orbit coupling a gap in r²SCAN+rVV10 is usually too narrow, so it needn't be nearer the real one than the gap without."], "caution": "Some of these results are doubtful; see the notes after them.", "values": {"gap_slope_with_pressure_meV_per_GPa": -59.0, "gap_slope_with_log_volume_eV": 2.66, "least_direct_gap_slope_with_log_volume_eV": null, "hydrostatic_bulk_modulus_GPa": 45.2}, "structure": {"cell": {"a": 4.451, "b": 14.774, "c": 10.949}, "sites": [["Ag", "4c", 0, 0.4733, 0.25], ["Ba", "4c", 0, 0.7381, 0.25], ["Y", "4a", 0, 0, 0], ["Te", "8f", 0, 0.3583, 0.0508], ["Se", "4c", 0, 0.0732, 0.25]], "relaxed_in": "r²SCAN+rVV10", "starting_structure": "a calculated one from the Open Quantum Materials Database"}, "ground_state": {"method": "r²SCAN+rVV10", "program": "dft", "energy_above_hull_meV_per_atom": 8, "band_gap_eV": 1.14, "band_gap_with_spin_orbit_eV": 0.97, "magnetic_order": "none"}, "notes_on_the_results": {"notes": ["With 2% less and more volume (steps of 0.02 in ln V), and the shape and atoms relaxed, the pressure changes by +0.95 and −0.86 GPa, which is a bulk modulus of 45.2 GPa. Each 1% of volume changes a by 0.31%, b by 0.41% and c by 0.28%.", "The r²SCAN+rVV10 gap changes by −54 meV when squeezed and by +52 meV when stretched, so dE/d ln V is 2.66 eV and dE/dP is −59.0 meV per GPa.", "The least direct gap changes by −40 meV when squeezed and by +17 meV when stretched. Those make no single slope. The squeezed side alone gives a dE/d ln V of 2.02 eV and the stretched side 0.86, and neither counts as a result."]}, "run_times": {"this_property": ["r²SCAN+rVV10 relaxation in a fixed cell, 6 runs (12 atoms, 120 k-points): from 11 s (1 step) to 25 s (5 steps) on 16 vCPUs (AMD EPYC), summing to 1.8 min.", "r²SCAN+rVV10 single point with band energies, 3 runs (12 atoms, bands at 54 k-points): from 12 s (24 k-points) to 13 s (45 k-points) on 16 vCPUs (AMD EPYC), summing to 38 s.", "Together these used 39 vCPU-minutes."]}}